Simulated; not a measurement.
{"material": "amorphous SiO₂/largely crystalline HfO₂ with an oxide layer of 75% Yb and 25% Mg", "family": "dipole layers between amorphous silica and largely crystalline hafnia", "design": {"dopant": "Mg", "codopant": "Yb", "share": 75}, "added_cations_1e14_per_cm2": {"Mg": 1.81, "Yb": 5.44}, "method": "Learned potentials made this structure. NEP89 quenched the two films, and PET-MAD relaxed them, and then, with every mass set to 25 u, melted the middle of the stack at 5000 K, held it at 3200 K for 4.5 ps, cooled it to 1400 K in 9 ps and then to 100 K, and relaxed it. r²SCAN in VASP at 420 eV (PAW, Γ point, dipole correction) then relaxed it for up to 12 steps, towards 0.12 eV/Å. Atoms tagged 0 stayed where the potentials put them, and those tagged 2 moved as one body. A threshold shift is the vacuum step of a blank, which is the same stack with a layer of HfO₂, less this stack's. The learned potential is poor for open 4f shells, so it melted Lu in place of Yb, and only the DFT relaxation tells the two apart. There Yb is trivalent, with its 4f electrons held in the core, so their levels are left out of the gap. Our DFT code has no PAW file of Eu, Gd or Yb with 4f in the core, so VASP calculated these cells. The undoped ones are our DFT code's.", "check_against_measurements": "This method missed its check: for six elements, differences between mean shifts were 0.32 V off, where 0.25 was allowed and predicting no change gives 0.44. That supports a large change's direction, and not its size. The other quantities are unchecked. No measured shift was compared for Yb.", "limits": "There is no silicon channel, gate metal or fixed charge, and the layer was put at the interface by hand. The potentials have no explicit long-range electrostatics. PET-MAD's energies favour large dipoles more than r²SCAN's do, so it probably exaggerates differences between layers. The slab's free faces can set its gap. The melt's height is fixed by an assumed volume for each oxide, which the added thickness mostly repeats.", "note": "This is one small glass. Its step scatters from glass to glass by 0.6 to 1.2 V, depending on the layer, so only the mean of many is a prediction. A state's shares are of its weight inside VASP's PAW spheres, and another division would give other shares.", "zero_of_the_shifts": "The blank only adds HfO₂ to HfO₂, which should shift nothing, yet its vacuum step lies 0.26 ± 0.05 V from that of the stack with no layer, for an unknown cause. So the zero of these shifts is unsure by about that much, and those from the blank were mostly more negative than the measured ones.", "threshold_shift_of_all_cells_V": {"mean": -0.277, "standard_error": 0.067, "cells": 126, "mean_from_the_stack_with_no_layer": -0.003}, "r2SCAN": {"vacuum_step_hafnia_less_silica_eV": -1.445, "slab_gap_eV": 3.677, "highest_filled_state_shares": {"O": 0.87, "Si": 0.0, "Hf": 0.02, "Yb": 0.11, "Mg": 0.0}, "lowest_empty_state_shares": {"O": 0.15, "Si": 0.0, "Hf": 0.84, "Yb": 0.02, "Mg": 0.0}, "threshold_shift_V": -0.125, "largest_force_left_eV_per_angstrom": 0.31, "dopants": {"Mg": {"effective_coordination_number": 4.5, "oxygen_bond_angstrom": 2.036, "share_of_its_oxygens_on_Si": 0.7, "share_of_its_oxygens_on_Hf": 0.4}, "Yb": {"effective_coordination_number": 5.03, "oxygen_bond_angstrom": 2.186, "share_of_its_oxygens_on_Si": 0.56, "share_of_its_oxygens_on_Hf": 0.56}}, "Si_O_Si_bridges": 40, "oxygens_on_one_Si": 17, "O_O_bonds": 0}, "structure_from_the_learned_potentials": {"cell_angstrom": [10.5, 10.5, 29.0], "elements": "O Si Si O O Si Si O O Si O O O O O O Si Si O O O O O Si O O O O O Si O O Si Si Si O O O O O Si O Si O O Si O Si O O O O O O Si Si Si O Si O Si O O O O O Si Si Si O O O O O O O Hf O O Hf Hf O Hf O Hf O O Hf O O O Hf O O Hf O Hf O O Hf O O O O Hf O O O Hf Hf O O O Hf O Hf O Hf O O O Hf O Hf O Hf O O O Hf O O Hf O O Hf O Hf O O O Hf O O Yb O O O Mg O O O O O Mg O Yb Yb Yb O O Yb Yb", "tags": "0111011010010010000011001111000001011000110100110100011000110100110110001221211212112121121222211112112222122112222121112112211212111221221121221111111111111111111", "positions_angstrom": [[3.617, 1.126, 7.396], [2.963, 0.974, 16.155], [8.123, 0.923, 11.824], [8.175, 1.204, 10.233], [2.63, 7.328, 5.569], [6.742, 4.666, 10.862], [1.583, 1.319, 10.773], [6.095, 4.151, 5.806], [8.913, 7.86, 13.323], [1.507, 3.139, 6.192], [9.418, 0.23, 6.023], [1.918, 8.265, 9.992], [2.141, 4.634, 5.953], [0.182, 6.115, 6.015], [6.177, 3.255, 10.222], [10.441, 2.784, 5.86], [6.279, 2.517, 5.996], [1.749, 6.162, 6.345], [7.219, 9.412, 6.875], [8.988, 1.961, 7.946], [2.014, 10.469, 11.534], [10.414, 9.03, 11.483], [2.459, 2.173, 5.295], [8.832, 9.543, 6.976], [6.543, 4.334, 12.427], [4.808, 8.102, 11.298], [8.488, 7.481, 10.728], [9.173, 1.403, 15.949], [9.32, 8.074, 6.579], [2.61, 7.685, 8.665], [4.846, 8.746, 6.336], [6.202, 2.205, 7.595], [6.778, 5.261, 6.797], [8.938, 8.541, 11.868], [9.443, 6.507, 6.951], [0.266, 1.163, 9.832], [9.385, 1.587, 12.564], [1.699, 2.822, 7.787], [9.465, 6.393, 8.583], [7.808, 2.2, 5.545], [2.947, 5.918, 15.122], [5.992, 6.012, 10.442], [3.26, 8.761, 6.112], [4.651, 4.108, 18.458], [5.09, 1.649, 5.28], [9.194, 1.832, 6.321], [2.872, 1.628, 9.856], [1.525, 8.938, 11.412], [9.324, 9.931, 8.474], [0.074, 5.834, 11.163], [3.969, 6.852, 8.978], [2.619, 8.9, 7.59], [6.53, 4.688, 8.296], [2.123, 8.114, 12.649], [6.055, 2.979, 13.185], [3.077, 2.262, 8.423], [6.088, 8.315, 7.242], [6.265, 6.781, 6.752], [9.315, 6.178, 10.204], [3.188, 9.862, 16.287], [3.602, 1.123, 5.765], [6.58, 3.136, 14.763], [8.343, 5.433, 6.452], [1.749, 6.509, 7.953], [7.946, 9.823, 11.978], [3.326, 5.925, 13.498], [5.746, 3.326, 8.673], [9.336, 0.921, 9.135], [5.211, 7.362, 9.952], [5.972, 8.356, 8.875], [3.092, 10.142, 5.262], [4.138, 3.494, 8.523], [6.451, 9.593, 20.096], [0.178, 7.917, 21.714], [0.227, 9.668, 23.669], [10.413, 1.173, 18.281], [1.593, 9.666, 22.194], [3.82, 7.0, 19.156], [3.842, 7.276, 15.534], [6.842, 2.659, 22.213], [5.586, 7.822, 19.603], [5.43, 0.914, 21.724], [8.67, 0.215, 17.554], [1.518, 2.86, 20.086], [9.433, 4.41, 23.305], [1.168, 4.289, 18.022], [8.286, 9.664, 23.734], [10.463, 4.482, 19.638], [0.987, 4.453, 13.429], [7.953, 4.409, 21.926], [8.856, 3.935, 13.871], [6.842, 6.16, 22.212], [3.028, 9.664, 23.729], [8.287, 6.164, 23.734], [1.592, 2.665, 22.191], [6.736, 6.207, 14.78], [0.268, 6.077, 16.799], [4.515, 2.724, 13.1], [9.024, 6.715, 15.933], [6.845, 9.661, 22.208], [5.167, 8.662, 17.786], [6.931, 4.334, 17.113], [5.472, 2.66, 23.685], [5.426, 4.409, 21.726], [1.592, 6.166, 22.194], [2.708, 7.916, 21.91], [9.186, 9.215, 18.806], [7.956, 7.911, 21.921], [9.432, 7.912, 23.304], [6.798, 4.311, 19.103], [6.703, 6.209, 19.899], [5.427, 7.905, 21.726], [8.286, 2.659, 23.738], [9.434, 0.913, 23.303], [5.472, 6.158, 23.685], [3.199, 8.016, 17.309], [0.176, 4.415, 21.713], [8.059, 4.849, 15.419], [1.421, 9.629, 20.042], [9.906, 6.28, 18.75], [0.229, 2.665, 23.67], [5.613, 0.851, 19.593], [6.462, 2.601, 20.078], [4.175, 4.413, 23.306], [5.471, 9.662, 23.675], [2.938, 5.1, 18.88], [1.524, 5.985, 20.108], [2.71, 0.914, 21.908], [9.849, 4.347, 16.348], [4.175, 7.912, 23.306], [6.754, 0.811, 17.87], [1.181, 8.06, 17.715], [1.718, 1.013, 19.326], [2.706, 4.418, 21.91], [0.228, 6.164, 23.671], [7.664, 7.927, 14.844], [0.181, 0.919, 21.712], [4.176, 0.912, 23.305], [1.355, 6.41, 15.097], [3.75, 0.608, 19.242], [7.959, 0.912, 21.918], [0.124, 8.119, 19.444], [3.029, 2.665, 23.721], [3.029, 6.167, 23.726], [5.058, 3.513, 16.322], [4.524, 1.468, 16.039], [8.363, 4.828, 10.569], [2.617, 6.021, 17.169], [8.473, 2.055, 14.271], [3.339, 4.34, 15.447], [8.702, 3.806, 19.239], [5.869, 8.892, 14.445], [7.796, 9.441, 16.229], [1.393, 2.537, 11.786], [1.298, 6.309, 12.965], [2.285, 1.66, 17.464], [2.543, 3.117, 13.55], [4.253, 7.844, 13.269], [5.663, 10.055, 16.23], [6.909, 1.634, 12.697], [1.962, 1.627, 15.041], [0.397, 2.499, 16.597], [10.077, 3.78, 12.146]]}, "structure_after_r2SCAN": {"cell_angstrom": [10.5, 10.5, 29.0], "elements": "O Si Si O O Si Si O O Si O O O O O O Si Si O O O O O Si O O O O O Si O O Si Si Si O O O O O Si O Si O O Si O Si O O O O O O Si Si Si O Si O Si O O O O O Si Si Si O O O O O O O Hf O O Hf Hf O Hf O Hf O O Hf O O O Hf O O Hf O Hf O O Hf O O O O Hf O O O Hf Hf O O O Hf O Hf O Hf O O O Hf O Hf O Hf O O O Hf O O Hf O O Hf O Hf O O O Hf O O Yb O O O Mg O O O O O Mg O Yb Yb Yb O O Yb Yb", "tags": "0111011010010010000011001111000001011000110100110100011000110100110110001221211212112121121222211112112222122112222121112112211212111221221121221111111111111111111", "positions_angstrom": [[3.617, 1.126, 7.396], [2.794, 0.957, 16.145], [8.065, 0.928, 11.81], [8.152, 1.213, 10.221], [2.63, 7.328, 5.569], [6.711, 4.662, 10.865], [1.565, 1.319, 10.786], [6.095, 4.151, 5.806], [8.772, 7.859, 13.333], [1.507, 3.139, 6.192], [9.418, 0.23, 6.023], [1.895, 8.263, 9.987], [2.141, 4.634, 5.953], [0.182, 6.115, 6.015], [6.176, 3.244, 10.218], [10.441, 2.784, 5.86], [6.279, 2.517, 5.996], [1.749, 6.162, 6.345], [7.219, 9.412, 6.875], [8.988, 1.961, 7.946], [1.971, 10.455, 11.542], [10.397, 8.97, 11.552], [2.459, 2.173, 5.295], [8.832, 9.543, 6.976], [6.448, 4.335, 12.422], [4.797, 8.071, 11.315], [8.455, 7.486, 10.714], [9.012, 1.403, 15.95], [9.32, 8.074, 6.579], [2.61, 7.685, 8.665], [4.846, 8.746, 6.336], [6.202, 2.205, 7.595], [6.778, 5.261, 6.797], [8.889, 8.531, 11.876], [9.443, 6.507, 6.951], [0.246, 1.155, 9.848], [9.314, 1.588, 12.578], [1.699, 2.822, 7.787], [9.465, 6.393, 8.583], [7.808, 2.2, 5.545], [2.795, 5.889, 15.172], [5.979, 6.006, 10.426], [3.26, 8.761, 6.112], [4.468, 4.137, 18.438], [5.09, 1.649, 5.28], [9.194, 1.832, 6.321], [2.848, 1.627, 9.855], [1.511, 8.913, 11.424], [9.324, 9.931, 8.474], [0.037, 5.832, 11.174], [3.969, 6.852, 8.978], [2.619, 8.9, 7.59], [6.53, 4.688, 8.296], [2.131, 8.061, 12.636], [5.961, 2.97, 13.169], [3.077, 2.262, 8.423], [6.088, 8.315, 7.242], [6.265, 6.781, 6.752], [9.29, 6.18, 10.201], [3.011, 9.843, 16.252], [3.602, 1.123, 5.765], [6.457, 3.122, 14.759], [8.343, 5.433, 6.452], [1.749, 6.509, 7.953], [7.913, 9.827, 11.952], [3.196, 5.82, 13.537], [5.746, 3.326, 8.673], [9.324, 0.919, 9.138], [5.208, 7.363, 9.952], [5.972, 8.356, 8.875], [3.092, 10.142, 5.262], [4.138, 3.494, 8.523], [6.201, 9.598, 20.096], [-0.104, 7.917, 21.696], [-0.055, 9.668, 23.651], [10.205, 1.194, 18.28], [1.311, 9.667, 22.176], [3.6, 7.014, 19.13], [3.699, 7.263, 15.517], [6.56, 2.66, 22.194], [5.349, 7.827, 19.6], [5.148, 0.915, 21.706], [8.483, 0.228, 17.546], [1.248, 2.834, 20.09], [9.151, 4.411, 23.286], [1.019, 4.287, 18.009], [8.004, 9.664, 23.716], [10.293, 4.468, 19.616], [0.847, 4.438, 13.452], [7.671, 4.41, 21.908], [8.727, 3.932, 13.867], [6.56, 6.161, 22.194], [2.746, 9.665, 23.71], [8.005, 6.164, 23.716], [1.31, 2.666, 22.173], [6.604, 6.202, 14.744], [0.094, 6.073, 16.78], [4.421, 2.704, 13.082], [8.872, 6.704, 15.927], [6.563, 9.662, 22.19], [4.974, 8.654, 17.771], [6.778, 4.338, 17.115], [5.19, 2.66, 23.666], [5.144, 4.41, 21.708], [1.31, 6.167, 22.176], [2.426, 7.917, 21.892], [9.02, 9.211, 18.767], [7.674, 7.912, 21.902], [9.15, 7.913, 23.286], [6.619, 4.328, 19.099], [6.452, 6.214, 19.897], [5.145, 7.906, 21.707], [8.004, 2.66, 23.719], [9.152, 0.914, 23.285], [5.19, 6.159, 23.667], [3.032, 8.013, 17.254], [-0.106, 4.416, 21.694], [7.912, 4.836, 15.408], [1.188, 9.63, 20.039], [9.741, 6.278, 18.72], [-0.053, 2.666, 23.652], [5.403, 0.868, 19.584], [6.245, 2.617, 20.064], [3.893, 4.414, 23.288], [5.189, 9.663, 23.657], [2.766, 5.125, 18.846], [1.326, 5.963, 20.097], [2.428, 0.914, 21.89], [9.68, 4.34, 16.356], [3.893, 7.913, 23.288], [6.567, 0.805, 17.871], [1.024, 8.036, 17.708], [1.491, 1.001, 19.331], [2.424, 4.419, 21.892], [-0.054, 6.164, 23.652], [7.54, 7.915, 14.853], [-0.101, 0.92, 21.694], [3.894, 0.913, 23.286], [1.206, 6.404, 15.096], [3.542, 0.648, 19.266], [7.677, 0.913, 21.899], [-0.064, 8.104, 19.406], [2.747, 2.666, 23.703], [2.747, 6.167, 23.707], [4.932, 3.48, 16.34], [4.361, 1.446, 16.065], [8.333, 4.83, 10.584], [2.471, 6.017, 17.125], [8.349, 2.047, 14.263], [3.211, 4.305, 15.492], [8.511, 3.848, 19.25], [5.75, 8.866, 14.46], [7.652, 9.437, 16.233], [1.351, 2.541, 11.794], [1.218, 6.282, 12.96], [2.063, 1.575, 17.46], [2.469, 3.182, 13.564], [4.23, 7.714, 13.279], [5.516, 10.035, 16.229], [6.836, 1.639, 12.672], [1.833, 1.654, 15.024], [0.238, 2.487, 16.577], [9.993, 3.761, 12.149]]}, "run_times": ["melt and quench of 2 cells with the learned potential PET-MAD, 64 runs (163 atoms): 2,110 to 5,695 s each on 4 vCPUs (AMD EPYC, Intel Xeon).", "r²SCAN relaxation in VASP, 128 runs (163 atoms): 940 to 15,876 s each on 16 vCPUs (AMD EPYC, Intel Xeon).", "HSE06 single point in VASP, 4 runs (163 atoms): 1,570 to 2,206 s each on 16 vCPUs (AMD EPYC)."]}